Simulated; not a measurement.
{"formula": "Co5Ni7", "space_group": "Cmmm", "property": "relaxed structure and formation energy", "method": {"name": "r²SCAN", "program": "dft", "known_error": "On magnetic metals in our tests, it missed measured formation enthalpies by 0.08 eV per atom and volumes by 2% on average. Its competing phases and elements may have used one too. Put on one zero, their energies agreed within 0.13 meV per atom in nine of ten, but about one magnetic run in fifty ended in another state."}, "notes": ["A learned potential took the relaxation's first steps, and DFT finished it. No distortion of lower symmetry was looked for, except any that an order of spins or orbitals brings, so the crystal may be unstable against one.", "The hull is built from a list of measured and predicted phases of these elements, in the same method. Most of those were relaxed by a learned potential and then loosely by DFT, which in a few left the potential's cell as it was.", "In our tests the cohesive energies of 22 transition metals missed by 0.4 eV per atom on average, and a compound carries its elements' errors in proportion.", "The states at the Fermi level are averaged over about 0.1 eV.", "A label such as Co1 counts that element's sites, in the structure's order.", "The formation energy is relative to ferromagnetic fcc Co (lower in r²SCAN than its usual form) and ferromagnetic fcc Ni.", "Our list of phases has no other structure of this formula, so none was compared.", "r²SCAN puts the magnetic metals Cr, Fe and Co too low in energy beside many of their compounds, so one that has been made can seem unstable, most of all where that element is among its competing phases. In our tests, the formation energies of CoSb, Co₂P, Zr₂Co, HfCo₂, FeGe, FeSi and Cr₃Si lay about 0.1 to 0.2 eV per atom above measured ones, but those of Pt's alloys with Cr or Fe (CrPt₃, FePt, FePt₃ and Fe₃Pt) lay about as far below.", "r²SCAN can give a metal moments that are too large, or that the real one lacks, and can choose the wrong order."], "structure": {"cell": {"a": 4.905, "b": 14.744, "c": 3.514}, "sites": [["Co", "2a", 0, 0, 0], ["Co", "4f", 0.25, 0.25, 0.5], ["Co", "4i", 0, 0.1672, 0], ["Ni", "2b", 0.5, 0, 0], ["Ni", "4i", 0, 0.3329, 0], ["Ni", "8q", 0.2485, 0.0831, 0.5]], "relaxed_in": "r²SCAN", "before_relaxation": {"source": "a calculated one from the Alexandria database", "space_group": "Cmmm", "cell": {"a": 4.969, "b": 14.934, "c": 3.525}, "sites": [["Co", "2a", 0, 0, 0], ["Co", "4f", 0.25, 0.25, 0.5], ["Co", "4i", 0, 0.1669, 0], ["Ni", "2b", 0.5, 0, 0], ["Ni", "4i", 0, 0.3319, 0], ["Ni", "8q", 0.2481, 0.0833, 0.5]]}}, "values": {"formation_energy_eV_per_atom": -0.001, "energy_above_hull_meV_per_atom": 19, "cohesive_energy_eV_per_atom": 4.69, "band_gap_eV": 0.0, "states_at_fermi_level_per_eV_per_atom": 0.8, "unenhanced_sommerfeld_coefficient_mJ_per_K2_per_mol_of_atoms": 1.88, "density_g_per_cm3": 9.22, "volume_Å3_per_atom": 10.59, "magnetic_order": "ferromagnetic", "kind_of_order_is_decided_in_this_method": true, "net_moment_μB_per_formula_unit": 14.23, "dimensions_of_bonding": 3, "is_polar": false, "nearest_neighbours_Å": {"Co–Ni": 2.44, "Ni–Ni": 2.44, "Co–Co": 2.45}, "neighbours": {"Co1": "10 Ni (2 at 2.45 and 8 at 2.46 Å) and 2 Co at 2.47 Å [cuboctahedron]", "Co2": "6 Co (2 at 2.45 and 4 at 2.47 Å) and 6 Ni (2 at 2.46 and 4 at 2.47 Å) [cuboctahedron]", "Co3": "7 Ni (1 at 2.44, 2 at 2.45 and 4 at 2.47 Å) and 5 Co at 2.47 Å [cuboctahedron]", "Ni1": "2 Co at 2.45 Å and 10 Ni (2 at 2.46 and 8 at 2.47 Å) [cuboctahedron]", "Ni2": "7 Co (1 at 2.44, 2 at 2.45 and 4 at 2.47 Å) and 5 Ni (1 at 2.46 and 4 at 2.48 Å) [cuboctahedron]", "Ni3": "7 Ni at 2.44 to 2.48 Å and 5 Co (3 at 2.46 and 2 at 2.47 Å) [cuboctahedron]"}, "lowest_mixture_of_other_formulas": [{"formula": "CoNi", "space_group": "Pmma", "share_of_atoms": 0.786, "formation_energy_eV_per_atom": -0.024, "structure_is_from": "our own calculations"}, {"formula": "CoNi8", "space_group": "I4/mmm", "share_of_atoms": 0.214, "formation_energy_eV_per_atom": -0.007, "structure_is_from": "Alexandria"}], "energy_above_that_mixture_meV_per_atom": 19}, "notes_on_the_results": {"notes": ["The relaxed crystal is itself among the listed phases, one from Alexandria."]}, "run_times": {"relaxation_and_ground_state": ["The learned potential PET-OMat, first guess at the structure, which DFT may not use (12 atoms): 10 s on 4 vCPUs (Intel Xeon).", "r²SCAN single point, 7 runs (12 atoms): from 17 s (80 k-points, spin-polarised) to 45 s (336 k-points, spin-polarised, light settings) on 4 vCPUs (AMD EPYC), summing to 3.8 min.", "r²SCAN single point, 9 runs (spin-polarised): from 14 s (12 atoms, 384 k-points, light settings) to 39 s (24 atoms, 192 k-points, light settings) on 16 vCPUs (AMD EPYC), summing to 4.5 min.", "r²SCAN relaxation, 3 runs (spin-polarised): from 20 s (12 atoms, 288 k-points, 5 steps) to 61 s (24 atoms, 144 k-points, 6 steps) on 16 vCPUs (AMD EPYC), summing to 1.9 min.", "r²SCAN single point, with its SCF unconverged, 7 runs (12 atoms, 336 k-points, spin-polarised, light settings): 5.2 to 8.0 min each on 4 vCPUs (AMD EPYC), summing to 42 min.", "r²SCAN single point, with its SCF unconverged, 3 runs (24 atoms, 192 k-points, spin-polarised, light settings): 2.9 to 3.2 min each on 16 vCPUs (AMD EPYC), summing to 9.0 min.", "r²SCAN single point, 25 runs (spin-polarised, light settings): from 62 s (12 atoms, 336 k-points) to 22 min (24 atoms, 192 k-points) on 16 vCPUs, summing to 1.9 h.", "r²SCAN single point, 11 runs (12 atoms, 336 k-points, spin-polarised, light settings): 85 s to 4.1 min each on 4 vCPUs (AMD EPYC), summing to 26 min.", "r²SCAN single point (24 atoms, 192 k-points, spin-polarised, light settings): 4.9 min on 32 vCPUs (AMD EPYC).", "r²SCAN single point with band energies (12 atoms, 672 k-points, bands at 310 k-points, spin-polarised): 43 s on 16 vCPUs (AMD EPYC).", "Together these used 41 vCPU-hours."]}}